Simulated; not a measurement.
{"title": "Selective deposition: binding and first reactions of Ru(PhEt)(Et-chd) [(1-ethyl-1,4-cyclohexadiene)(ethylbenzene)ruthenium] on bare amorphous HfO₂", "notation": "A star marks what is bound to the surface. PhEt is ethylbenzene and Et-chd is 1-ethyl-1,4-cyclohexadiene.", "series": [{"series": "Selective deposition: Ru(PhEt)(Et-chd) [(1-ethyl-1,4-cyclohexadiene)(ethylbenzene)ruthenium] on each surface", "what_changes": "the surface"}, {"series": "Selective deposition: each precursor on bare amorphous HfO₂", "what_changes": "the precursor"}], "method": {"slab": "The slab was cut from a glass that the learned potential PET-MAD-S 1.6 quenched from the melt, and that r²SCAN+rVV10 relaxed to zero stress. Its lower part is held, and carries three split water molecules. That potential placed the water, and annealed the slab, and r²SCAN+rVV10 then chose among several forms. For this record DFT relaxed all but the 49 held atoms of the slab's 93 (Hf₂₈H₆O₅₉), in a periodic cell of 11.05 by 10.82 Å at 92° (1.19 nm²) that is 35 Å high.", "dft": "Plane-wave PAW DFT, with a cutoff of 540 eV (around which the plane waves fade out), the Γ point alone, Gaussian smearing of 0.01 eV and a dipole correction. Each gas is one molecule in a box, at the same cutoff. Structures were converged on r²SCAN+rVV10's own forces, to 0.03 eV/Å unless a doubt says otherwise, by our optimiser, in which a learned potential only chooses the next point. Each energy is then a single point with a search for lower electronic states, magnetic ones included. The values in HSE06-D3(BJ), optB88-vdW, rev-vdW-DF2 and ωB97M-V are such single points on r²SCAN+rVV10's structures, and not those methods' own minima or saddles.", "search_for_poses": "Poses of the whole molecule were proposed by the learned potential PET-MAD-S 1.6.0 and another learned potential, from 240 starts and by brief heating. DFT relaxed 7 of the lowest. The bound state is the lowest that stayed whole, of those and of the reactions' own starts, and a lower one may exist.", "search_for_reactions": "The sorts of reaction were chosen by rule, from the molecule's groups and the face's sites. Each was searched with the potential PET-MAD (PET-MAD-S 1.6, learned from r²SCAN without spin), with D3(BJ) added, from many docked starts at a few sites of each kind and from the lowest poses, by climbing from half-made bonds and by driving them. A second search with a learned potential proposed further paths. DFT followed the likeliest paths of the likeliest sorts, going by their tops and by how firmly their products are held. A product is its own path's, and a lower one may lie at another site. A saddle has a negative curvature in DFT, and was followed down on both sides. No barrier was searched for between the gas, the bound state and a path's own start. A lower path, or another reaction altogether, may exist.", "warnings": "The optimiser's points go through the program's interface for dynamics, which can warn of a trajectory's energy whenever the search jumps to an unrelated structure. A real change of electronic state at a given structure shows against its single point, and is then listed as a doubt.", "states": "All of these are r²SCAN+rVV10's, unless a key names another method. An atom's number is its place in the cell, and a bonded neighbour is any atom within about 1.3 times the sum of the covalent radii, which at a saddle can be a mere contact. Energies count from the surface before the step, with any arriving gas far away. An imaginary wavenumber is from DFT's curvature along a direction that the optimiser's model gave, so its size is a lower limit. A slab's gap and edges are those of the whole thin slab at its k-points, surface states and underside included, so they aren't the material's own. Where a molecule has no bound empty level, its LUMO is a state of its box. The dipole is the whole cell's, and is positive where its positive end is on top. Lists of vibrations hold the other atoms still, and so can give a smaller imaginary one. Positions are those of the molecule and the atoms that hold it, with the vacuum along +z."}, "known_errors": ["This method's transition states missed our check against measurements: r²SCAN+rVV10 put 18 of 19, mostly of small molecules on silicon and metals, lower against the gas than experiments do, and was off by 0.38 eV on average (76% of their mean size, or 3.7 decades in a rate at 250 °C), and rev-vdW-DF2 by 0.30 eV (59%). A second check judged r²SCAN+rVV10's mean errors by pass marks that we fixed beforehand. Its measurements are mostly of small molecules, and its desorptions mostly of weakly bound ones, near 200 K. The 55 free-energy barriers to desorption from metals were 22% off, mostly too high, which passes, but is no better than guessing one value for all (rev-vdW-DF2 was 30% off, mostly too low, and misses). Without Au and Ag r²SCAN+rVV10's error is 32%, which would miss. The 31 on bare oxides and graphite were 18% off, which passes (rev-vdW-DF2 was 29% off, and misses). The 20 prefactors of desorption were 1.5 decades off, mostly too high, which only just passes, but is no better than guessing one value for all. The 16 free-energy barriers to a first reaction on metals were 26% off, mostly too low, which misses (rev-vdW-DF2 was 26% off, mostly too low, and misses). The 14 free-energy barriers to a layer's decomposition on metals were 51% off, mostly too high, which misses, and is no better than guessing one value for all (rev-vdW-DF2 was 50% off, and misses). The worst was four times too high, in a perfect layer that left its fragments no free site, and 3 more layers gave no value. The 10 chances that a precursor reacts at a collision were 4.2 decades off, too high in 8, which misses, and is no better than guessing one value for all (rev-vdW-DF2 was 4.0 decades off, too high in 8, and misses). About half of those references are our estimates from the dose that saturates a face, whereas the calculation is for its best site. The 12 chances that H₂ or CH₄ reacts at a collision with a metal were 1.6 decades off, too high in 12, which passes (rev-vdW-DF2 was 1.0 decades off, too high in 10, and passes). The 43 full layers' densities were 27% off, which misses. On metals the outcome was right for 42 of 43 molecules that react on heating, and 18 of 27 that leave whole, which misses. Another 5 of its slowest cases hadn't ended. No rate was checked for a precursor of Mo, Ru or Hf, on a native oxide, or for any precursor on a layer.", "In r²SCAN+rVV10, 39 bound states moved by 0.02 eV on average (1% of the binding), and by 0.2 eV at most. The tops of 34 fastest reactions moved by 0.11 eV (11% of the barrier): four were lower by 0.1 to 0.5 eV, and three were higher, the worst by 0.8 and 1.2 eV. Once a slower reaction's top fell by 0.5 eV, which made it the fastest. Both searches share their potentials and their rules for sites, so they can miss the same path.", "Outside the rates, energies are electronic ones, extrapolated to no smearing, with no zero-point, thermal or entropy terms and no spin–orbit coupling. They hold for this slab and coverage, and the slab's size wasn't varied for this case.", "The face is one ideal slab, without steps, defects or impurities other than any that its description names, and it carries one such molecule in each cell.", "These are calculated steps on ideal slabs, and no forecast of whether or where a film grows, even where the methods agree. A rule that we built on such steps called 22 of 50 published cases of selective deposition rightly (44%), where always saying “no selectivity” gets 25."], "doubts": ["This is one patch of 1.2 nm² of one glass, whose sites differ from each other and from other patches'."], "binding": {"value": {"quantity": "adsorption energy, which is negative where it binds. With its sign turned it's the barrier to desorption, if none lies in the way of adsorption", "eV": {"r²SCAN+rVV10": -1.74, "HSE06-D3(BJ)": -1.97, "optB88-vdW": -1.72, "rev-vdW-DF2": -1.41, "ωB97M-V": -1.85}, "agreement": "The slab's 5 methods with dispersion agree on the sign, and span 0.56 eV, or 32% of r²SCAN+rVV10's value."}, "relaxed_poses_above_the_lowest_in_r²SCAN+rVV10_eV": "0.00, 0.05, 0.26, 0.30, 0.44, 0.52, 0.91. These are the relaxations' own energies, before any search for a lower magnetic state.", "held_by": "2 bonds between its C and the face's Hf", "shortest_distances_Å": {"its C to the face's Hf": 2.6}, "states": {"the surface alone": {"bonded_neighbours_Å": {"Hf84": "O68 2.01, O83 2.01, O54 2.02, O81 2.06, O78 2.22"}, "bader_charges_e": {"Hf84": 2.67}, "gap_eV": {"r²SCAN+rVV10": 4.29, "HSE06-D3(BJ)": 5.35}, "band_edges_from_the_vacuum_eV": {"r²SCAN+rVV10": {"highest_filled": -7.09, "lowest_empty": -2.8}, "HSE06-D3(BJ)": {"highest_filled": -7.79, "lowest_empty": -2.43}}, "dipole_e_Å": -0.37}, "the free molecule": {"bonded_neighbours_Å": {"Ru94": "10 C at 2.15 to 2.27", "C118": "H129 1.08, C119 1.42, C117 1.51, Ru94 2.15", "C119": "H130 1.09, C118 1.42, C120 1.51, Ru94 2.15"}, "bader_charges_e": {"Ru94": 0.64, "C118": -0.12, "C119": -0.12}, "homo_lumo_gap_eV": {"r²SCAN+rVV10": 3.07, "HSE06-D3(BJ)": 3.81}}, "the bound molecule": {"bonded_neighbours_Å": {"Hf84": "O68 2.03, O81 2.04, O54 2.12, O83 2.12, O78 2.23, C119 2.60, C118 2.63", "Ru94": "10 C at 2.11 to 2.28", "C118": "H129 1.09, C119 1.45, C117 1.52, Ru94 2.13, Hf84 2.63", "C119": "H130 1.09, C118 1.45, C120 1.51, Ru94 2.11, Hf84 2.60"}, "bader_charges_e": {"Hf84": 2.66, "Ru94": 0.68, "C118": -0.28, "C119": -0.25, "sum over the atoms from the gas": 0.12}, "gap_eV": {"r²SCAN+rVV10": 2.88, "HSE06-D3(BJ)": 3.64}, "dipole_e_Å": 0.42}}, "vibrations": {"method": "r²SCAN+rVV10, harmonic, with imaginary wavenumbers written as negative", "moving_atoms": "C16H22Ru", "zero_point_energy_less_the_reactants_eV": 0.02, "wavenumbers_per_cm": [3196, 3185, 3179, 3177, 3165, 3129, 3101, 3100, 3095, 3091, 3086, 3085, 3062, 3055, 3038, 3037, 3019, 3017, 2997, 2993, 2955, 2917, 1539, 1512, 1499, 1497, 1491, 1488, 1481, 1476, 1473, 1463, 1452, 1448, 1428, 1395, 1392, 1390, 1372, 1354, 1341, 1331, 1316, 1308, 1289, 1274, 1268, 1245, 1221, 1197, 1172, 1158, 1151, 1148, 1111, 1092, 1085, 1080, 1071, 1044, 1037, 1018, 1017, 1006, 978, 972, 959, 954, 940, 926, 908, 887, 875, 869, 860, 816, 806, 792, 774, 770, 757, 700, 656, 633, 622, 603, 551, 520, 492, 472, 443, 423, 416, 397, 380, 358, 334, 315, 283, 268, 254, 242, 233, 215, 191, 149, 118, 106, 102, 75, 70, 69, 60, 43, 28, 25, 24]}, "positions_Å": "O54 0.50 6.82 13.95; O68 3.05 8.12 14.29; O78 0.88 4.92 15.81; O81 3.39 5.31 15.48; O83 0.97 8.60 15.86; Hf84 2.01 6.80 15.43; Ru94 1.79 8.00 19.61; C95 -2.10 7.44 19.04; C96 -1.47 8.80 18.81; C97 -0.21 9.08 19.59; C98 0.81 9.87 18.99; C99 1.99 10.24 19.71; C100 2.19 9.75 21.00; C101 1.24 8.86 21.56; C102 0.02 8.56 20.88; H103 -1.40 6.64 18.80; H104 -2.43 7.31 20.08; H105 -2.99 7.32 18.42; H106 -2.20 9.59 19.05; H107 -1.23 8.93 17.75; H108 0.70 10.19 17.96; H109 2.73 10.85 19.21; H110 3.10 9.99 21.55; H111 1.43 8.41 22.53; H112 -0.71 7.91 21.35; C113 2.28 3.83 21.47; C114 1.78 5.28 21.35; C115 2.23 5.90 20.06; C116 3.43 6.62 19.94; C117 4.03 6.77 18.56; C118 2.84 7.40 17.85; C119 1.59 6.66 17.99; C120 1.67 5.36 18.75; H121 1.94 3.38 22.40; H122 1.90 3.22 20.65; H123 3.37 3.79 21.44; H124 2.16 5.87 22.19; H125 0.69 5.30 21.41; H126 4.04 6.81 20.82; H127 4.38 5.82 18.12; H128 4.87 7.46 18.55; H129 2.96 8.29 17.24; H130 0.68 6.92 17.45; H131 0.67 4.95 18.90; H132 2.29 4.58 18.28"}, "reactions": [{"sort": "loss of its Et-chd to the gas", "equation": "Ru(PhEt)(Et-chd) → Ru(PhEt)* + Et-chd", "reacting_bonds": {"where_the_path's_search_began": "at an O atom bonded to three Hf", "bonds_to_form": ["Ru94–O83"], "bonds_to_break": ["Ru94–C115", "Ru94–C116", "Ru94–C118", "Ru94–C119"]}, "outcome": "4 saddles were found on the path.", "doubts": ["Some of these results are doubtful; see the notes after them."], "values": [{"quantity": "barrier, from the bound molecule to the highest saddle", "eV": {"r²SCAN+rVV10": 1.59, "HSE06-D3(BJ)": 1.47, "optB88-vdW": 1.46, "rev-vdW-DF2": 1.63, "ωB97M-V": 1.63}, "agreement": "The slab's 5 methods with dispersion span 0.17 eV, or 11% of r²SCAN+rVV10's value."}, {"quantity": "energy of the highest saddle, from the reactants apart", "eV": {"r²SCAN+rVV10": -0.16, "HSE06-D3(BJ)": -0.5, "optB88-vdW": -0.26, "rev-vdW-DF2": 0.22, "ωB97M-V": -0.22}, "agreement": "The slab's 5 methods with dispersion disagree on the sign, and span 0.72 eV, or 450% of r²SCAN+rVV10's value."}, {"quantity": "reaction energy with all the products on the surface, from the reactants apart", "eV": {"r²SCAN+rVV10": -1.38, "HSE06-D3(BJ)": -1.74, "optB88-vdW": -1.54, "rev-vdW-DF2": -1.0, "ωB97M-V": -1.53}, "agreement": "The slab's 5 methods with dispersion agree on the sign, and span 0.74 eV, or 54% of r²SCAN+rVV10's value."}, {"quantity": "reaction energy with the by-product in the gas, from the reactants apart", "eV": {"r²SCAN+rVV10": -0.46, "HSE06-D3(BJ)": -0.63, "optB88-vdW": -0.48, "rev-vdW-DF2": -0.24, "ωB97M-V": -0.51}, "agreement": "The slab's 5 methods with dispersion agree on the sign, and span 0.39 eV, or 85% of r²SCAN+rVV10's value."}, {"quantity": "desorption energy of the by-product, which includes the surface's relaxation afterwards, with no barrier searched for", "eV": {"r²SCAN+rVV10": 0.92, "HSE06-D3(BJ)": 1.11, "optB88-vdW": 1.07, "rev-vdW-DF2": 0.76, "ωB97M-V": 1.01}, "agreement": "The slab's 5 methods with dispersion agree on the sign, and span 0.35 eV, or 38% of r²SCAN+rVV10's value."}], "notes": ["Where two minima follow each other on the path, the saddle between them wasn't located. They can differ in conformation or in bonding."], "states": [{"state": "the path's start", "is": "a minimum", "energy_eV": -1.47, "lengths_Å": {"Ru94–O83": 4.74, "Ru94–C115": 2.17, "Ru94–C116": 2.16, "Ru94–C118": 2.16, "Ru94–C119": 2.15}, "bonded_neighbours_Å": {"O83": "Hf69 2.07, Hf84 2.09, Hf64 2.30", "Ru94": "10 C at 2.15 to 2.27", "C115": "C116 1.42, C114 1.50, C120 1.52, Ru94 2.17", "C116": "H126 1.09, C115 1.42, C117 1.51, Ru94 2.16", "C118": "H129 1.08, C119 1.42, C117 1.51, Ru94 2.16", "C119": "H130 1.08, C118 1.42, C120 1.51, Ru94 2.15"}, "bader_charges_e": {"O83": -1.34, "Ru94": 0.66, "C115": -0.1, "C116": -0.13, "C118": -0.12, "C119": -0.12, "sum over the atoms from the gas": 0.08}, "gap_eV": {"r²SCAN+rVV10": 2.31, "HSE06-D3(BJ)": 3.05}, "dipole_e_Å": -0.02, "other_bonds_since_the_reactants": "Hf84–C98 and Hf84–C99 formed"}, {"state": "saddle 1", "is": "a saddle", "energy_eV": -0.36, "lengths_Å": {"Ru94–O83": 3.55, "Ru94–C115": 2.18, "Ru94–C116": 2.2, "Ru94–C118": 2.11, "Ru94–C119": 2.07}, "angles_deg": {"C115–Ru94–O83": 86, "C116–Ru94–O83": 69, "C118–Ru94–O83": 119, "C119–Ru94–O83": 146}, "imaginary_wavenumber_per_cm": 54, "bonded_neighbours_Å": {"O83": "Hf84 2.04, Hf69 2.08, Hf64 2.36", "Ru94": "8 C at 2.07 to 2.47", "C115": "C116 1.40, C114 1.50, C120 1.52, Ru94 2.18", "C116": "H126 1.08, C115 1.40, C117 1.51, Ru94 2.20", "C118": "H129 1.09, C119 1.43, C117 1.51, Ru94 2.11", "C119": "H130 1.09, C118 1.43, C120 1.51, Ru94 2.07"}, "bader_charges_e": {"O83": -1.33, "Ru94": 0.66, "C115": -0.09, "C116": -0.13, "C118": -0.1, "C119": -0.09}, "gap_eV": {"r²SCAN+rVV10": 1.7, "HSE06-D3(BJ)": 2.5}, "dipole_e_Å": -0.04, "other_bonds_since_the_reactants": "Ru94–C98 and Ru94–C99 parted"}, {"state": "intermediate 1", "is": "a minimum", "energy_eV": -1.13, "lengths_Å": {"Ru94–O83": 2.98, "Ru94–C115": 2.13, "Ru94–C116": 2.12, "Ru94–C118": 2.11, "Ru94–C119": 2.11}, "other_bonds_since_the_reactants": "O82–Ru94 and Hf84–C98 formed, and Ru94–C97, Ru94–C98, Ru94–C99 and Ru94–C100 parted"}, {"state": "saddle 2", "is": "a saddle", "energy_eV": -0.67, "lengths_Å": {"Ru94–O83": 3.46, "Ru94–C115": 2.14, "Ru94–C116": 2.12, "Ru94–C118": 2.17, "Ru94–C119": 2.13}, "angles_deg": {"C115–Ru94–O83": 96, "C116–Ru94–O83": 83, "C118–Ru94–O83": 135, "C119–Ru94–O83": 160}, "imaginary_wavenumber_per_cm": 83, "bonded_neighbours_Å": {"O83": "Hf69 2.07, Hf84 2.08, Hf64 2.26", "Ru94": "C101 2.09, C116 2.12, C119 2.13, C115 2.14, C118 2.17, C102 2.29, C100 2.41, O82 2.28", "C115": "C116 1.42, C114 1.50, C120 1.51, Ru94 2.14", "C116": "H126 1.09, C115 1.42, C117 1.51, Ru94 2.12", "C118": "H129 1.08, C119 1.42, C117 1.51, Ru94 2.17", "C119": "H130 1.09, C118 1.42, C120 1.51, Ru94 2.13"}, "bader_charges_e": {"O83": -1.33, "Ru94": 0.78, "C115": -0.07, "C116": -0.13, "C118": -0.13, "C119": -0.08}, "gap_eV": {"r²SCAN+rVV10": 1.52, "HSE06-D3(BJ)": 2.25}, "dipole_e_Å": -0.03, "other_bonds_since_the_reactants": "O82–Ru94, Hf84–C99 and Hf84–H109 formed, and Ru94–C98 and Ru94–C99 parted"}, {"state": "intermediate 2", "is": "a minimum", "energy_eV": -0.77, "lengths_Å": {"Ru94–O83": 3.54, "Ru94–C115": 2.2, "Ru94–C116": 2.18, "Ru94–C118": 2.25, "Ru94–C119": 2.17}, "other_bonds_since_the_reactants": "O82–Ru94, Hf84–C99 and Hf84–H109 formed, and Ru94–C98 and Ru94–C99 parted"}, {"state": "saddle 3", "is": "a saddle", "energy_eV": -0.52, "lengths_Å": {"Ru94–O83": 3.32, "Ru94–C115": 2.16, "Ru94–C116": 2.13, "Ru94–C118": 2.81, "Ru94–C119": 2.74}, "angles_deg": {"C115–Ru94–O83": 99, "C116–Ru94–O83": 83, "C118–Ru94–O83": 130, "C119–Ru94–O83": 150}, "imaginary_wavenumber_per_cm": 91, "bonded_neighbours_Å": {"O83": "Hf69 2.05, Hf84 2.13, Hf64 2.21", "Ru94": "C101 2.11, C100 2.12, C102 2.12, C116 2.13, C115 2.16, C97 2.38, O82 2.20", "C115": "C116 1.41, C114 1.51, C120 1.51, Ru94 2.16", "C116": "H126 1.09, C115 1.41, C117 1.51, Ru94 2.13", "C118": "H129 1.08, C119 1.34, C117 1.50", "C119": "H130 1.09, C118 1.34, C120 1.51"}, "bader_charges_e": {"O83": -1.33, "Ru94": 0.8, "C115": -0.07, "C116": -0.13, "C118": -0.08, "C119": -0.06}, "gap_eV": {"r²SCAN+rVV10": 1.64, "HSE06-D3(BJ)": 2.7}, "dipole_e_Å": 0.19, "other_bonds_since_the_reactants": "O82–Ru94 and Hf84–C99 formed, and Ru94–C98 and Ru94–C99 parted"}, {"state": "intermediate 3", "is": "a minimum", "energy_eV": -0.91, "lengths_Å": {"Ru94–O83": 2.85, "Ru94–C115": 2.31, "Ru94–C116": 2.22, "Ru94–C118": 3.59, "Ru94–C119": 3.59}, "other_bonds_since_the_reactants": "O82–Ru94 and Hf84–C99 formed"}, {"state": "intermediate 4", "is": "a minimum", "energy_eV": -0.97, "lengths_Å": {"Ru94–O83": 2.84, "Ru94–C115": 2.32, "Ru94–C116": 2.21, "Ru94–C118": 3.63, "Ru94–C119": 3.66}, "other_bonds_since_the_reactants": "O82–Ru94 and Hf84–C100 formed"}, {"state": "saddle 4", "is": "a saddle", "energy_eV": -0.16, "lengths_Å": {"Ru94–O83": 2.15, "Ru94–C115": 3.79, "Ru94–C116": 3.32, "Ru94–C118": 5.0, "Ru94–C119": 5.32}, "angles_deg": {"C115–Ru94–O83": 83, "C116–Ru94–O83": 80, "C118–Ru94–O83": 105, "C119–Ru94–O83": 106}, "imaginary_wavenumber_per_cm": 189, "bonded_neighbours_Å": {"O83": "Hf69 2.07, Hf84 2.22, Hf64 2.32, Ru94 2.15", "Ru94": "O82 2.07, O83 2.15, C98 2.11, C99 2.11, C97 2.15, C102 2.32, C101 2.41, C100 2.49", "C115": "C116 1.34, C120 1.50, C114 1.50", "C116": "H126 1.08, C115 1.34, C117 1.49", "C118": "H129 1.09, C119 1.33, C117 1.49", "C119": "H130 1.09, C118 1.33, C120 1.50"}, "bader_charges_e": {"O83": -1.34, "Ru94": 0.67, "C115": -0.04, "C116": -0.05, "C118": -0.03, "C119": -0.04}, "gap_eV": {"r²SCAN+rVV10": 1.25, "HSE06-D3(BJ)": 2.13}, "dipole_e_Å": 0.16, "other_bonds_since_the_reactants": "O82–Ru94, Hf84–C99 and Hf84–C100 formed"}, {"state": "the path's end", "is": "a minimum", "energy_eV": -1.38, "lengths_Å": {"Ru94–O83": 2.15, "Ru94–C115": 6.12, "Ru94–C116": 5.0, "Ru94–C118": 5.73, "Ru94–C119": 5.68}, "bonded_neighbours_Å": {"O83": "Hf69 2.09, Hf84 2.25, Hf64 2.28, Ru94 2.15", "Ru94": "C101 2.11, C100 2.13, C99 2.13, C98 2.15, C102 2.49, C97 2.50, O83 2.15, O82 2.18", "C115": "C116 1.34, C114 1.50, C120 1.50", "C116": "H126 1.09, C115 1.34, C117 1.49", "C118": "H129 1.08, C119 1.33, C117 1.49", "C119": "H130 1.09, C118 1.33, C120 1.50"}, "bader_charges_e": {"O83": -1.32, "Ru94": 0.49, "C115": -0.03, "C116": -0.06, "C118": -0.03, "C119": -0.03}, "gap_eV": {"r²SCAN+rVV10": 2.25, "HSE06-D3(BJ)": 3.05}, "dipole_e_Å": 0.27, "other_bonds_since_the_reactants": "Hf79–H127 and O82–Ru94 formed"}, {"state": "the surface after the step", "is": "a minimum", "lengths_Å": {"Ru94–O83": 2.16}, "bonded_neighbours_Å": {"O83": "Hf69 2.09, Hf84 2.25, Hf64 2.28, Ru94 2.16", "Ru94": "C101 2.12, C100 2.13, C99 2.13, C98 2.15, C102 2.53, C97 2.54, O83 2.16, O82 2.17"}, "bader_charges_e": {"O83": -1.32, "Ru94": 0.49}, "gap_eV": {"r²SCAN+rVV10": 2.3, "HSE06-D3(BJ)": 3.08}, "band_edges_from_the_vacuum_eV": {"r²SCAN+rVV10": {"highest_filled": -4.21, "lowest_empty": -1.91}, "HSE06-D3(BJ)": {"highest_filled": -4.63, "lowest_empty": -1.55}}, "dipole_e_Å": 0.16, "other_bonds_since_the_reactants": "O82–Ru94 formed"}, {"state": "the leaving gas", "is": "a molecule of C₈H₁₂", "bonded_neighbours_Å": {"C115": "C116 1.33, C114 1.50, C120 1.50", "C116": "H126 1.08, C115 1.33, C117 1.50", "C118": "H129 1.09, C119 1.33, C117 1.49", "C119": "H130 1.09, C118 1.33, C120 1.49"}, "bader_charges_e": {"C115": -0.03, "C116": -0.04, "C118": -0.03, "C119": -0.03}, "homo_lumo_gap_eV": {"r²SCAN+rVV10": 5.21, "HSE06-D3(BJ)": 5.6}}], "vibrations_at_its_top": {"method": "r²SCAN+rVV10, harmonic, with imaginary wavenumbers written as negative", "moving_atoms": "C16H22O2Ru", "zero_point_energy_less_the_reactants_eV": -0.06, "wavenumbers_per_cm": [3164, 3163, 3147, 3130, 3124, 3123, 3114, 3099, 3093, 3091, 3079, 3050, 3039, 3018, 3009, 3008, 2991, 2979, 2979, 2970, 2932, 2869, 1731, 1685, 1532, 1504, 1498, 1490, 1486, 1477, 1472, 1457, 1454, 1452, 1449, 1420, 1404, 1397, 1392, 1390, 1353, 1351, 1341, 1340, 1322, 1319, 1270, 1261, 1217, 1216, 1194, 1191, 1173, 1170, 1143, 1094, 1073, 1071, 1069, 1040, 1015, 1007, 999, 987, 979, 978, 970, 961, 957, 935, 932, 929, 899, 883, 845, 797, 788, 773, 770, 734, 702, 678, 675, 642, 611, 594, 572, 541, 522, 489, 473, 458, 431, 408, 407, 372, 366, 354, 314, 312, 301, 293, 242, 228, 222, 200, 186, 142, 116, 109, 101, 95, 90, 80, 74, 66, 60, 57, 44, 35, 25, 18, -194]}, "positions_Å": {"saddle 4": "Hf64 2.33 10.13 14.83; Hf69 -0.82 8.56 14.78; O83 0.92 8.63 15.90; Hf84 2.10 6.80 15.48; Ru94 2.37 8.99 17.45; C95 4.22 9.88 21.56; C96 3.46 10.23 20.28; C97 3.22 9.02 19.42; C98 4.18 8.62 18.45; C99 3.88 7.52 17.58; C100 2.80 6.57 17.83; C101 1.85 7.07 18.81; C102 2.07 8.19 19.61; H103 3.66 9.15 22.16; H104 5.19 9.44 21.32; H105 4.39 10.77 22.17; H106 4.03 10.97 19.70; H107 2.50 10.69 20.52; H108 5.07 9.23 18.28; H109 4.63 7.27 16.83; H110 2.95 5.49 17.79; H111 0.92 6.53 18.94; H112 1.30 8.51 20.30; C113 -2.79 9.34 19.01; C114 -1.27 9.32 18.86; C115 -0.60 10.63 19.16; C116 0.10 11.29 18.23; C117 0.81 12.58 18.46; C118 0.73 13.05 19.88; C119 0.06 12.40 20.82; C120 -0.71 11.14 20.57; H121 -3.22 8.38 18.71; H122 -3.09 9.51 20.05; H123 -3.25 10.12 18.41; H124 -1.00 9.01 17.84; H125 -0.86 8.54 19.52; H126 0.14 10.89 17.22; H127 0.39 13.36 17.80; H128 1.86 12.48 18.15; H129 1.27 13.96 20.13; H130 0.04 12.78 21.83; H131 -0.39 10.35 21.27; H132 -1.77 11.30 20.82", "the surface after the step": "Hf64 2.30 10.10 14.79; Hf69 -0.83 8.55 14.80; O83 0.93 8.66 15.91; Hf84 2.13 6.81 15.45; Ru94 2.44 8.47 17.44; C95 4.32 10.20 21.64; C96 3.30 10.43 20.53; C97 2.90 9.17 19.84; C98 3.88 8.46 19.04; C99 3.67 7.14 18.56; C100 2.33 6.66 18.54; C101 1.31 7.56 18.97; C102 1.61 8.70 19.81; H103 3.91 9.55 22.42; H104 5.22 9.73 21.26; H105 4.61 11.15 22.11; H106 3.73 11.12 19.78; H107 2.41 10.93 20.92; H108 4.87 8.89 18.93; H109 4.49 6.56 18.16; H110 2.09 5.66 18.18; H111 0.27 7.26 18.85; H112 0.82 9.22 20.33"}, "notes_on_the_results": {"doubts": ["In saddle 4 the molecule comes within 2.9 Å of its periodic image, so the values are those of a crowded layer."]}}], "rates": {"about": "Rates are by transition-state theory, from each named method's energies on r²SCAN+rVV10's structures, with a value for each temperature. The spread is the range of the methods' logarithms. rev-vdW-DF2 and optB88-vdW are close kin, so their agreement shows little. Gases are ideal, with their translation, rigid rotation, symmetry number and spin. Calculated vibrations are r²SCAN+rVV10's harmonic ones, of the whole molecule and of the surface's light atoms that it engages. A small imaginary one counts as real, and any under 50 cm⁻¹ is raised to that. Every site is taken to cover 0.2 nm², to match the calculated one, to ignore its neighbours and to trap each molecule that strikes it while it's empty. Desorption follows from that by detailed balance. “At once” marks a constant over kT/h, about 10¹³ s⁻¹, where this theory fails and no spread is given. A reaction's rate is how fast an unreacted site is converted for good, if that were its only reaction. A product can fall back until its by-product leaves, or until a further step uses it up, which is assumed to take a second. Only the time that a site spends unreacted is counted, so a rate can exceed that step's. The rate includes the wait for a molecule, so it can't exceed the collisions, and methods that all reach that limit may still differ on the barrier. Tunnelling, other conformers and a weakly bound molecule's free gliding are left out, so the spread isn't the whole error. These are single steps on an ideal face, and not rates of growth.", "celsius": [150, 250, 350, 450], "gas_pressure_Pa": 10, "log10_collisions_with_a_site_per_second": [4.2, 4.1, 4.1, 4.0], "the_whole_molecule": {"vibrations": "calculated", "entropy_of_adsorption_J_per_mol_K_at_250_C_and_1_bar": -205, "desorption": {"log10_prefactor_per_second_at_250_C": 18.6, "arrhenius_activation_energy_eV_at_250_C": {"r²SCAN+rVV10": 1.63, "rev-vdW-DF2": 1.31, "optB88-vdW": 1.61, "HSE06-D3(BJ)": 1.86, "ωB97M-V": 1.74}, "log10_rate_constant_per_second": {"r²SCAN+rVV10": [-0.9, 2.9, 5.4, 7.2], "rev-vdW-DF2": [3.0, 6.0, 8.0, 9.4], "optB88-vdW": [-0.7, 3.0, 5.5, 7.3], "HSE06-D3(BJ)": [-3.7, 0.6, 3.5, 5.5], "ωB97M-V": [-2.2, 1.8, 4.5, 6.4], "spread": [6.7, 5.4, 4.5, 3.9]}}, "log10_share_of_sites_taken_if_it_did_not_react": {"r²SCAN+rVV10": [0.0, 0.0, -1.3, -3.1], "rev-vdW-DF2": [0.0, -1.9, -3.9, -5.4], "optB88-vdW": [0.0, 0.0, -1.5, -3.2], "HSE06-D3(BJ)": [0.0, 0.0, -0.1, -1.5], "ωB97M-V": [0.0, 0.0, -0.6, -2.4], "spread": [0.0, 1.9, 3.8, 3.9]}}, "reactions": [{"equation": "Ru(PhEt)(Et-chd) → Ru(PhEt)* + Et-chd", "vibrations": "calculated", "over_its_transition_state_from_the_bound_molecule": {"log10_prefactor_per_second_at_250_C": 15.1, "arrhenius_activation_energy_eV_at_250_C": {"r²SCAN+rVV10": 1.57, "rev-vdW-DF2": 1.62, "optB88-vdW": 1.45, "HSE06-D3(BJ)": 1.46, "ωB97M-V": 1.61}, "log10_rate_constant_per_second": {"r²SCAN+rVV10": [-3.6, 0.0, 2.4, 4.2], "rev-vdW-DF2": [-4.2, -0.5, 2.0, 3.8], "optB88-vdW": [-2.1, 1.2, 3.4, 5.0], "HSE06-D3(BJ)": [-2.2, 1.1, 3.3, 5.0], "ωB97M-V": [-4.1, -0.4, 2.1, 3.9], "spread": [2.1, 1.7, 1.4, 1.2]}}, "log10_reverse_rate_constant_per_second": {"r²SCAN+rVV10": [-1.6, 1.1, 3.0, 4.4], "rev-vdW-DF2": [-1.6, 1.2, 3.0, 4.4], "optB88-vdW": [-2.3, 0.6, 2.5, 4.0], "HSE06-D3(BJ)": [-1.7, 1.0, 2.9, 4.3], "ωB97M-V": [-2.5, 0.4, 2.4, 3.8], "spread": [0.9, 0.8, 0.6, 0.6]}, "desorption_of_its_by_product": {"log10_prefactor_per_second_at_250_C": 16.8, "arrhenius_activation_energy_eV_at_250_C": {"r²SCAN+rVV10": 0.83, "rev-vdW-DF2": 0.68, "optB88-vdW": 0.98, "HSE06-D3(BJ)": 1.02, "ωB97M-V": 0.93}, "log10_rate_constant_per_second": {"r²SCAN+rVV10": [6.9, 8.8, 10.1, 11.0], "rev-vdW-DF2": [8.8, 10.3, 11.3, 12.1], "optB88-vdW": [5.2, 7.4, 8.9, 10.0], "HSE06-D3(BJ)": [4.7, 7.0, 8.6, 9.7], "ωB97M-V": [5.8, 7.9, 9.3, 10.3], "spread": [4.1, 3.3, 2.7, 2.4]}}, "log10_chance_that_a_colliding_molecule_reacts_before_it_leaves": {"r²SCAN+rVV10": [-2.7, -2.9, -3.0, -3.0], "rev-vdW-DF2": [-7.2, -6.5, -6.0, -5.6], "optB88-vdW": [-1.5, -1.9, -2.1, -2.3], "HSE06-D3(BJ)": [0.0, -0.1, -0.4, -0.7], "ωB97M-V": [-1.9, -2.2, -2.4, -2.5], "spread": [7.2, 6.4, 5.6, 4.9]}, "log10_rate_per_site_per_second": {"r²SCAN+rVV10": [-3.6, -0.1, 1.1, 1.1], "rev-vdW-DF2": [-4.2, -2.4, -1.9, -1.6], "optB88-vdW": [-2.1, 1.1, 1.9, 1.8], "HSE06-D3(BJ)": [-2.2, 1.1, 3.2, 3.4], "ωB97M-V": [-4.1, -0.4, 1.5, 1.5], "spread": [2.1, 3.5, 5.1, 5.0]}}]}, "run_times": ["placing of the adsorbate's starts, by geometry alone: 7 s on 4 vCPUs (AMD EPYC).", "relaxations with a learned potential, and not DFT, 2 runs (132 atoms): 2 to 50 s each on one shared H100.", "anneals by molecular dynamics, and relaxations with a learned potential, and not DFT, 2 runs (112 to 132 atoms): 17 to 47 s each on one shared H100.", "search for poses with the learned potential PET-MAD-S 1.6.0 and D3 (132 atoms): 1,233 s on 16 vCPUs (Intel Xeon).", "r²SCAN+rVV10 relaxation, with the learned potential PET-MAD choosing the steps, 12 runs (93 to 132 atoms): 51 to 425 s each on 16 vCPUs (AMD EPYC, Intel Xeon).", "r²SCAN+rVV10 single point, with a search for lower electronic states, 16 runs (93 to 132 atoms): 87 to 1,561 s each on 16 vCPUs (AMD EPYC, Intel Xeon).", "r²SCAN+rVV10 relaxation of a molecule in the DFT code, with the learned potential PET-MAD choosing the steps (39 atoms): 83 s on 16 vCPUs (AMD EPYC).", "r²SCAN+rVV10 single point of a molecule in the DFT code, with a search for lower electronic states (39 atoms): 59 s on 16 vCPUs (AMD EPYC).", "search for the step's paths with the learned potential PET-MAD and D3(BJ) (132 atoms): 7,702 s on 16 vCPUs (Intel Xeon).", "first guesses at the step's saddles with the learned potential PET-MAD and D3(BJ) (132 atoms): 468 s on 16 vCPUs (Intel Xeon).", "searches for saddles and their ends with a learned potential, and not DFT, 3 runs (132 atoms): 31 to 526 s each on one shared H100.", "turning groups about their bonds, with no energies: 3 s on 4 vCPUs (AMD EPYC).", "checks of the proposed structures with the learned potential PET-MAD and D3(BJ) (132 atoms): 796 s on 8 vCPUs (AMD EPYC).", "r²SCAN+rVV10 search for saddles and their ends in the DFT code, with the learned potential PET-MAD choosing the steps (132 atoms): 18,190 s on 32 vCPUs (Intel Xeon).", "r²SCAN+rVV10 search for saddles and their ends in the DFT code, with the learned potential PET-MAD choosing the steps, 2 runs (132 atoms): 8,307 to 10,999 s each on 16 vCPUs (Intel Xeon).", "r²SCAN+rVV10 relaxation of a molecule in the DFT code, with the learned potential PET-MAD choosing the steps (20 atoms): 26 s on 8 vCPUs (AMD EPYC).", "r²SCAN+rVV10 single point of a molecule in the DFT code, with a search for lower electronic states (20 atoms): 55 s on 8 vCPUs (AMD EPYC).", "rev-vdW-DF2 single point of a molecule in the DFT code, with a search for lower electronic states (39 atoms): 35 s on 16 vCPUs (AMD EPYC).", "optB88-vdW single point of a molecule in the DFT code, with a search for lower electronic states (39 atoms): 29 s on 16 vCPUs (AMD EPYC).", "HSE06-D3(BJ) single point of a molecule in the DFT code, with a search for lower electronic states (39 atoms): 11 s on one H200.", "ωB97M-V single point of a molecule in the DFT code, with a search for lower electronic states (39 atoms): 32 s on one H100.", "rev-vdW-DF2 single point of a molecule in the DFT code, with a search for lower electronic states (20 atoms): 57 s on 8 vCPUs (Intel Xeon).", "optB88-vdW single point of a molecule in the DFT code, with a search for lower electronic states (20 atoms): 56 s on 8 vCPUs (Intel Xeon).", "HSE06-D3(BJ) single point of a molecule in the DFT code, with a search for lower electronic states (20 atoms): 45 s on 16 vCPUs (Intel Xeon).", "ωB97M-V single point of a molecule in the DFT code, with a search for lower electronic states (20 atoms): 71 s on 16 vCPUs (AMD EPYC).", "rev-vdW-DF2 single point, with a search for lower electronic states, 2 runs (93 to 132 atoms): 64 to 72 s each on 16 vCPUs (AMD EPYC).", "optB88-vdW single point, with a search for lower electronic states, 2 runs (93 to 132 atoms): 50 to 73 s each on 16 vCPUs (AMD EPYC).", "HSE06-D3(BJ) single point, with a search for lower electronic states, 2 runs (93 to 132 atoms): 479 to 672 s each on 16 vCPUs (AMD EPYC).", "ωB97M-V single point, with a search for lower electronic states, 2 runs (93 to 132 atoms): 3,082 to 3,901 s each on 16 vCPUs (Intel Xeon).", "rev-vdW-DF2 single points on 7 structures in the DFT code, with a search for lower electronic states (132 atoms): 845 s on 16 vCPUs (Intel Xeon).", "optB88-vdW single points on 7 structures in the DFT code, with a search for lower electronic states (132 atoms): 1,599 s on 16 vCPUs (Intel Xeon).", "HSE06-D3(BJ) single points on 7 structures in the DFT code, with a search for lower electronic states (132 atoms): 13,052 s on 16 vCPUs (Intel Xeon).", "a run of the DFT code that needed more memory (112 atoms): 2,789 s on 16 vCPUs (Intel Xeon).", "ωB97M-V single points on 7 structures in the DFT code, with a search for lower electronic states (132 atoms): 11,406 s on 32 vCPUs (AMD EPYC).", "r²SCAN+rVV10 force constants by finite differences in the DFT code, 13 runs (39 to 132 atoms): 641 to 4,041 s each on 16 vCPUs (AMD EPYC, Intel Xeon).", "r²SCAN+rVV10 force constants by finite differences in the DFT code (20 atoms): 793 s on 8 vCPUs (Intel Xeon)."]}